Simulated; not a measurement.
{"material": "perovskite BaTiO₃ with 1 Zn for Ti and 2 Ta for Ti in 8 formula units, in the lowest arrangement found, stress-free", "wanted": "its permittivity, soft modes and gap, as a capacitor's dielectric", "series": ["perovskite ATiO₃ with 1 Zn for Ti and 2 Ta for Ti in 8 formula units, in the lowest arrangement found, stress-free: A changes", "perovskite BaTiO₃ with 1 M for Ti and 2 Ta for Ti in 8 formula units, in the lowest arrangement found, stress-free: M changes", "perovskite BaTiO₃ with 1 Zn for Ti in 8 formula units, made neutral, in the lowest arrangement found, stress-free: what makes it neutral changes", "perovskite BaTiO₃ with 1 Zn for Ti and 2 M for Ti in 8 formula units, in the lowest arrangement found, stress-free: M changes", "perovskite BaMO₃ with 1 Zn for M and 2 Ta for M in 8 formula units, in the lowest arrangement found, stress-free: M changes"], "method": "Plane-wave PAW DFT in VASP 6.6.1 (a patched build, r10 and r13), at 0 K and without spin, in a neutral periodic cell, Ba₈Ti₅ZnTa₂O₂₄. It has a cutoff of 600 eV, mostly the GW potentials, a correction for Pulay stress, and 8 k-points, moved a quarter of a step off Γ. The learned potential PET-MAD relaxed all 6 distinct arrangements of the added and missing atoms. It then searched for distortions from 190 shaken starts, and PBEsol relaxed its lowest 7 minima and went on from the lowest. The arrangements had two searches, of which the second and longer favoured symmetric ones, and replaced the first only if PBEsol put it 3 meV per formula unit lower. As the cell repeats, its added Zn and Ta atoms form endless sheets of sites under 4 Å apart. Each functional relaxed the atoms and the lattice itself, and went on downhill wherever a vibration at Γ was unstable, alone or with a strain, whose stiffness was taken from the learned potential. So only distortions with this cell's period were tried. Force constants are by central differences: along all 117 directions in PBEsol, and along the soft and polar ones (17 in r²SCAN+rVV10 and 15 in the LDA) in the others, with PBEsol's between the rest. Optical permittivities and Born charges are by perturbation theory, which VASP doesn't have for meta-GGAs. So each permittivity that is labelled r²SCAN+rVV10 has that functional's structure and forces, but PBEsol's optical part and Born charges on that structure. For fields of 1 MV/cm, the atoms are relaxed at fixed strain under the field's forces on their zero-field Born charges, with the symmetry that the field leaves. Gaps are on a finer mesh through Γ. A hybrid's is for the r²SCAN+rVV10 structure, as PBEsol's gap there plus the hybrid's change from it on a coarse mesh. The dielectric-dependent hybrid is PBE0 with its share of exact exchange set to 1 over PBEsol's mean optical permittivity there. In r²SCAN+rVV10 the force on an atom of Zn has a numerical ripple as it crosses the real-space grid. That was measured by sliding the whole crystal rigidly, at one k-point, and taken off the force constants, though some of it remains in the structure and in the values in a field. ", "definitions": "Permittivities are relative and at fixed strain, for one domain with classical ions at 0 K, and have no part from moving walls, hopping defects or carriers. a, b and c are the conventional axes of the ideal perovskite structure, as this cell deforms them. Where it shears them, values along a, b and c are along the three perpendicular directions that lie nearest to them. A mean is a third of the trace. A numerical range is for every force constant being 0.1 eV/Å² stiffer or softer, and a permittivity is given as over a value where a direction that carries a dipole is too flat to resolve. The permittivity between two fields is the change in electric displacement over the change in field, each applied to the relaxed cell. An axis's soft mode is the lowest transverse vibration that gives at least a tenth of the ions' permittivity along it, or else the one that gives most. Where several give about a tenth, a slight change in the forces can change which that is. A negative frequency is an imaginary one. A polar distortion is one that allows a polarisation which the ions on their ideal sites wouldn't, and may be only a dopant's off-centring. Shifts are from the nearest ideal sites, less the anions' mean shift. Their polarisation has no part from the electrons, and includes that of the atoms that move around a dopant or vacancy, which isn't ferroelectricity. Space groups hold within 0.012 Å, and coordinations are Hoppe's effective ones. A cell's framework is the bonds of the cations on Ti's sites, up to 1.3 times each one's mean length. The cell counts as its phase while it keeps most of the ideal framework's bonds, gains few others, and keeps roughly its shape, so it may be tilted, distorted, or rebuilt around a dopant.", "known_errors": ["Against measurements, where the first method is judged by marks that were set beforehand. In these checks alone, a cell with any polar distortion counts as having a 1/ε of 0, since none of the measured crystals is ferroelectric.", "1/ε of titanates and KTaO₃ at room temperature, in r²SCAN+rVV10, PBEsol and the LDA: 5 values are off by a mean 46%, 61% and 32%, or with signs −43%, −61% and −12% (mark 20%). That misses. Scored again afterwards, with each polar cell's own permittivity: 5 values are off by a mean 36%, 42% and 32%, or with signs −33%, −41% and −12%.", "1/ε of rutile, titanates and BaZrO₃ under 50 K, in r²SCAN+rVV10, PBEsol and the LDA: 6 values are off by a mean 32%, 49% and 31%, or with signs −27%, −49% and −2.7% (mark 20%). That misses.", "1/ε between undoped oxides or their axes, in r²SCAN+rVV10, PBEsol and the LDA: 20 changes are off by 23%, 24% and 26% of their mean size (mark 50%); the sign is right in 20, 20 and 20 of 20 (mark 80%). That passes. Scored again afterwards, with each polar cell's own permittivity: 20 changes are off by 24%, 26% and 26% of their mean size; the sign is right in 20, 19 and 20 of 20.", "1/ε with doping or alloying, in rutile, perovskites and MgO, where Al in rutile has only a sign, in r²SCAN+rVV10, PBEsol and the LDA: 7 changes are off by 132%, 122% and 136% of their mean size (mark 50%); the sign is right in 8, 5 and 7 of 10 (mark 80%). That misses. Scored again afterwards, with each polar cell's own permittivity: 7 changes are off by 62%, 72% and 63% of their mean size; the sign is right in 8, 6 and 7 of 10.", "Whether a crystal, alloy or strained film is ferroelectric when cold, in r²SCAN+rVV10, PBEsol and the LDA: it's right in 17, 15 and 17 of 19 (mark 80%). That passes.", "SrTiO₃'s permittivity between ±1 MV/cm at room temperature, from a fit that is probably extrapolated, and which of two directions in rutile a field lowers more, in r²SCAN+rVV10, PBEsol and the LDA: 1 value is off by 39%, 54% and 17%, or with signs 39%, 54% and 17% (mark 30%); the sign is right in 1, 1 and 1 of 1 (mark 100%). That misses.", "Undoped oxides' soft modes at room temperature, in r²SCAN+rVV10, PBEsol and the LDA: 11 values are off by a mean 17%, 27% and 15%, or with signs −14%, −27% and −9% (mark 15%). That misses.", "Undoped oxides' lattice constants at room temperature, in r²SCAN+rVV10, PBEsol and the LDA: 12 values are off by a mean 0.2%, 0.3% and 1.2%, or with signs −0.2%, −0.3% and −1.2% (mark 0.5%). That passes.", "Undoped oxides' optical permittivity, which for the first method is PBEsol's on its structure, in r²SCAN+rVV10, PBEsol and the LDA: 7 values are off by a mean 15%, 16% and 15%, or with signs 15%, 16% and 15% (mark 10%). That misses.", "Undoped oxides' gaps, mostly optical ones, in HSE06, the dielectric-dependent hybrid, r²SCAN+rVV10, PBEsol and the LDA: 18 values are off by a mean 8%, 6%, 29%, 42% and 40%, or with signs −2.6%, 3.0%, −29%, −42% and −40% (mark 10%); 11 changes are off by 38%, 20%, 38%, 48% and 43% of their mean size (mark 50%); the sign is right in 10, 11, 10, 9 and 10 of 11 (mark 80%). That passes.", "A ferroelectric cell's permittivity is that of one frozen domain. So a dopant or strain that makes it more polar can lower it here, and yet raise it at room temperature, by bringing the Curie point nearer. No such permittivity has a check against measurements.", "A finer k-mesh moved a soft mode's force constant by up to 0.1 eV/Å² in rutile, anatase and SrTiO₃, which is about 3% of a permittivity of 100, and 30% of one of 1,000. Equivalent axes can differ by as much. Four cases were repeated whole on finer meshes, which moved their gaps by under 1%.", "In the first 63 repeats in Quantum ESPRESSO, with other potentials, PBEsol's 1/ε differed by a median 3%. Soft crystals differed more: KTaO₃'s permittivity was about 330 here and 2,500 there, and BaO's 109 and 75.", "A doped cell is one arrangement, and not an average over them. So the arrangement, and the cell's shape, can decide the sign of a change, and of a trend with the share.", "The learned potential slightly favours polar forms. Of the first 135 cells that were searched again from another seed, two ended lower, by 1 and 4 meV per formula unit. "], "doubts": ["Some of these results are doubtful; see the notes after them."], "static_permittivity_along_a_b_c": {"r²SCAN+rVV10": [72.5, 57.3, 57.3], "PBEsol": [76.0, 64.9, 64.9], "LDA": [65.5, 77.8, 77.8]}, "mean_static_permittivity": {"r²SCAN+rVV10": 62.4, "PBEsol": 68.6, "LDA": 73.7}, "principal_static_permittivities": {"r²SCAN+rVV10": [47.3, 66.2, 73.7], "PBEsol": [54.0, 74.3, 77.6], "LDA": [61.6, 71.2, 88.3]}, "optical_permittivity_along_a_b_c": {"PBEsol on the r²SCAN+rVV10 structure": [5.58, 5.55, 5.55], "PBEsol": [5.6, 5.58, 5.58], "LDA": [5.7, 5.74, 5.74]}, "along a (the most polarisable axis in PBEsol)": {"static_permittivity's_numerical_range": {"r²SCAN+rVV10": [69.9, 75.3], "PBEsol": [73.1, 79.1], "LDA": [63.5, 67.6]}, "permittivity_between_fields_of_±1_MV_per_cm": {"r²SCAN+rVV10": 67.9, "PBEsol": 72.2, "LDA": 63.9}, "polarisation_gained_in_each_field_uC_per_cm2": {"r²SCAN+rVV10": [6.37, 5.48], "PBEsol": [6.83, 5.78], "LDA": [5.9, 5.24]}, "energy_stored_in_each_field_J_per_cm3": {"r²SCAN+rVV10": [3.13, 2.6], "PBEsol": [3.36, 2.75], "LDA": [2.95, 2.53]}}, "soft_mode_along_a_b_c_per_cm": {"r²SCAN+rVV10": [106, 89, 89], "PBEsol": [107, 85, 85], "LDA": [117, 89, 89]}, "its_share_of_the_ions'_permittivity": {"r²SCAN+rVV10": [0.27, 0.15, 0.15], "PBEsol": [0.22, 0.14, 0.14], "LDA": [0.3, 0.11, 0.11]}, "the_cell's_lowest_and_highest_optical_vibration_per_cm": {"PBEsol": [85, 804]}, "gap_eV": {"r²SCAN+rVV10": 2.25, "PBEsol": 1.84, "LDA": 1.57, "HSE06": 3.48, "dielectric-dependent hybrid": 3.57}, "dielectric-dependent_hybrid's_share_of_exact_exchange": 0.18, "space_group": {"r²SCAN+rVV10": "Cm, with a polar distortion", "PBEsol": "Cm, with a polar distortion", "LDA": "Cm, with a polar distortion"}, "a_b_c_A": {"r²SCAN+rVV10": [4.028, 4.041, 4.041], "PBEsol": [4.019, 4.027, 4.027], "LDA": [3.987, 3.983, 3.983]}, "angles_deg": {"r²SCAN+rVV10": [90.1, 89.9, 90.1], "PBEsol": [90.1, 89.9, 90.1], "LDA": [90.1, 90.0, 90.0]}, "volume_per_formula_unit_A3": {"r²SCAN+rVV10": 65.77, "PBEsol": 65.16, "LDA": 63.26}, "mean_polar_shift_of_Ti_along_a_b_c_A": {"r²SCAN+rVV10": [-0.06, 0.106, -0.106], "PBEsol": [-0.061, 0.102, -0.102], "LDA": [-0.055, 0.074, -0.074]}, "polarisation_of_the_ions'_shifts_by_formal_charges_uC_per_cm2": {"r²SCAN+rVV10": 15.3, "PBEsol": 15.2, "LDA": 11.5}, "mean_angle_at_the_anions_that_join_octahedra_deg": {"r²SCAN+rVV10": 174.6, "PBEsol": 174.6, "LDA": 175.8}, "what_explains_them_in_r²SCAN+rVV10": {"by_element": {"Ba": {"mean_bond_A": 2.851, "shortest_bond_A": 2.732, "coordination": 11.9, "largest_shift_A": 0.13, "mean_PBEsol_born_charge_along_a_b_c_e": [2.8, 2.82, 2.82]}, "Zn": {"mean_bond_A": 2.115, "shortest_bond_A": 2.097, "coordination": 6.0, "largest_shift_A": 0.04, "mean_PBEsol_born_charge_along_a_b_c_e": [3.06, 2.93, 2.93]}, "Ta": {"mean_bond_A": 1.989, "shortest_bond_A": 1.932, "coordination": 5.9, "largest_shift_A": 0.06, "mean_PBEsol_born_charge_along_a_b_c_e": [7.76, 6.99, 6.99]}, "Ti": {"mean_bond_A": 1.948, "shortest_bond_A": 1.826, "coordination": 5.1, "largest_shift_A": 0.21, "mean_PBEsol_born_charge_along_a_b_c_e": [5.98, 6.04, 6.04]}, "O": {"largest_shift_A": 0.15, "mean_PBEsol_born_charge_along_a_b_c_e": [-2.95, -2.9, -2.9]}}, "framework's_bonds": {"ideal": 48, "lost": 0, "new": 0}, "valence_edge": {"over_the_mean_potential_at_the_oxygen_cores_eV": 122.49, "elements'_shares": {"O": 0.76, "Zn": 0.18, "Ti": 0.05}}, "conduction_edge": {"over_the_mean_potential_at_the_oxygen_cores_eV": 124.74, "elements'_shares": {"Ti": 0.76, "Ta": 0.14, "O": 0.09}}}, "changes": {"from": "perovskite BaTiO₃, stress-free", "1000 over the mean static permittivity": {"r²SCAN+rVV10": -4.5, "PBEsol": -3.3, "LDA": 2.4, "methods_agree_on_the_sign": "no"}, "the permittivity between fields of ±1 MV/cm along the most polarisable axis": {"r²SCAN+rVV10": 14.5, "PBEsol": 5.8, "LDA": -195.1, "methods_agree_on_the_sign": "no"}, "the gap, in eV": {"r²SCAN+rVV10": -0.5, "PBEsol": -0.48, "LDA": -0.56, "HSE06": -0.39, "dielectric-dependent hybrid": -0.31, "methods_agree_on_the_sign": "yes"}}, "r²SCAN+rVV10_structure": {"cell_A": [[8.056, -0.005, 0.005], [-0.005, 8.081, -0.01], [0.005, -0.01, 8.081]], "fractional_positions": {"Ba": "0.9968 0.0074 0.0030; 0.9950 0.0074 0.4926; 0.9985 0.4977 0.0023; 0.9968 0.4970 0.4926; 0.5008 0.0073 0.0025; 0.5013 0.0079 0.4921; 0.5001 0.4982 0.0018; 0.5008 0.4975 0.4927", "Zn": "0.2496 0.2497 0.2503", "Ta": "0.2493 0.2539 0.7499; 0.2493 0.7501 0.2461", "Ti": "0.2377 0.7559 0.7441; 0.7495 0.2626 0.2374; 0.7489 0.2625 0.7424; 0.7489 0.7576 0.2375; 0.7364 0.7615 0.7385", "O": "0.2503 0.2481 0.9907; 0.9833 0.2466 0.2534; 0.2503 0.9892 0.2522; 0.2503 0.2478 0.5108; 0.0004 0.2478 0.7519; 0.2520 0.9958 0.7505; 0.2522 0.7495 0.0009; 0.0004 0.7481 0.2522; 0.2503 0.5093 0.2519; 0.2520 0.7495 0.5042; 0.0113 0.7475 0.7525; 0.2522 0.4991 0.7505; 0.7500 0.2484 0.0012; 0.5163 0.2465 0.2535; 0.7500 0.9868 0.2517; 0.7500 0.2483 0.5132; 0.5014 0.2480 0.7519; 0.7521 0.9911 0.7536; 0.7524 0.7462 0.0084; 0.5014 0.7481 0.2520; 0.7500 0.4988 0.2516; 0.7521 0.7464 0.5089; 0.5072 0.7473 0.7527; 0.7524 0.4916 0.7538"}}, "notes_on_the_results": {"doubts": ["In r²SCAN+rVV10, PBEsol and the LDA the cell is polar, so its permittivity may be a frozen ferroelectric's, and far from that at room temperature."]}, "run_times": ["a search with the learned potential PET-MAD (40 atoms): 218 s on 16 vCPUs (Intel Xeon).", "a search with the learned potential PET-MAD (40 atoms): 431 s on 32 vCPUs (AMD EPYC).", "PBEsol relaxation in VASP, 8 runs (40 atoms): 345 to 1,111 s each on 32 vCPUs (AMD EPYC, Intel Xeon).", "PBEsol forces on displaced atoms in VASP, 8 runs (40 atoms): 1,330 to 2,778 s each on 32 vCPUs (AMD EPYC, Intel Xeon).", "r²SCAN+rVV10 relaxation in VASP (40 atoms): 1,482 s on 32 vCPUs (Intel Xeon).", "PBEsol permittivity and Born charges by perturbation theory in VASP, 2 runs (40 atoms): 2,240 to 2,361 s each on 32 vCPUs (AMD EPYC, Intel Xeon).", "r²SCAN+rVV10 forces on displaced atoms in VASP, 7 runs (40 atoms): 847 to 1,639 s each on 32 vCPUs (AMD EPYC, Intel Xeon).", "r²SCAN+rVV10 forces on a crystal that slides across the grid in VASP, 2 runs (40 atoms): 474 to 2,721 s each on 16 vCPUs (AMD EPYC).", "r²SCAN+rVV10 relaxation under constant forces in VASP, 2 runs (40 atoms): 1,550 to 1,722 s each on 32 vCPUs (AMD EPYC).", "r²SCAN+rVV10 levels on a fine mesh in VASP (40 atoms): 1,305 s on 32 vCPUs (AMD EPYC).", "PBEsol relaxation under constant forces in VASP, 2 runs (40 atoms): 301 to 463 s each on 32 vCPUs (AMD EPYC, Intel Xeon).", "PBEsol levels on a fine mesh in VASP, 2 runs (40 atoms): 645 to 980 s each on 32 vCPUs (AMD EPYC).", "LDA relaxation in VASP (40 atoms): 792 s on 32 vCPUs (AMD EPYC).", "LDA forces on displaced atoms in VASP, 2 runs (40 atoms): 459 to 1,942 s each on 32 vCPUs (AMD EPYC).", "LDA permittivity and Born charges by perturbation theory in VASP (40 atoms): 1,190 s on 32 vCPUs (AMD EPYC).", "LDA relaxation under constant forces in VASP, 2 runs (40 atoms): 360 to 504 s each on 32 vCPUs (AMD EPYC).", "LDA levels on a fine mesh in VASP (40 atoms): 559 s on 32 vCPUs (AMD EPYC).", "HSE06 single point in VASP (40 atoms): 4,057 s on 32 vCPUs (Intel Xeon).", "dielectric-dependent hybrid single point in VASP (40 atoms): 1,247 s on 32 vCPUs (Intel Xeon)."]}